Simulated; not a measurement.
{"series": "On fluorinated rutile SnO₂(110), with 9.3 F per nm², one Sn atom takes one dmae after another", "what_changes": "their number", "about": "These values are gathered from the members' own records, and the series may have further members that aren't given here. A pair of members is compared in the methods that have both. The methods disagree on it if two put it in opposite orders, each by more than any stated margin, and it's otherwise too close to tell if one is within that margin. Signs are counted likewise. A percentage is null where the mean size is within the margin. Agreement between methods doesn't show that they're right.", "quantities": [{"quantity": "the energy to take up the last ligand from its acid, in eV", "methods_and_checks": ["A model of a step in thermal atomic layer etching. Materials and reagents are varied systematically, so this pair needn't be a known or workable etch. Each value is the energy of its equation's right side less the left, so a large positive one is a very unfavourable step. What isn't in square brackets is a gas. Each gas is the one written molecule, though some would condense or form dimers, as those of Al and Ga do strongly. Plane-wave PAW DFT, with no zero-point terms. Learned potentials proposed the structures, r²SCAN+rVV10 converged them, and any other method is a single point on those. RPBE has no dispersion term, so can put a state that dispersion binds, as it does a large adsorbed molecule, far too high. This sort missed our check against the temperatures at which chlorosilanes and TiCl₄ begin to etch fluoride powders, which tests only an order. Over 17 cases, the energy of an atom's whole removal from one flat face in r²SCAN+rVV10 put 28 of 38 like pairs (74%) in the measured order, where the mark was 75% and chance gives 50%. Those cases rest on seven slabs, and no other ligand or sort of surface was tested. With two or more ligands on the atom, one search alone can miss a far lower form. "], "members": [{"member": "1", "note": "[surface] + Hdmae → [Sn with 1 dmae] + HF. On the surface one dmae is more a radical than an anion. In the surface with 1 dmae on its Sn atom and 1 F fewer, the gap has all but closed in r²SCAN+rVV10, and the methods can differ much over that. dmae is 2-dimethylaminoethoxide. By a learned potential, the surface with 1 dmae on its Sn atom and 1 F fewer is metastable by about 0.8 eV. HSE06-D3(BJ) is less sure here. Its own record lists a doubt.", "r²SCAN+rVV10": -0.7, "HSE06-D3(BJ)": -0.5, "rev-vdW-DF2": -1.04, "RPBE": -0.4}, {"member": "2", "note": "[Sn with 1 dmae] + Hdmae → [Sn with 2 dmae] + HF. On the surface one dmae is more a radical than an anion. In the surface with 1 dmae on its Sn atom and 1 F fewer, the gap has all but closed in r²SCAN+rVV10, and the methods can differ much over that. With 2 dmae, 2 of the surface's own O have changed site. That state's energy includes this, on which the methods can differ much. With 2 dmae, the Sn atom has moved 3.8 Å from its site, and is already partly removed. dmae is 2-dimethylaminoethoxide. By a learned potential, the surface with 2 dmae on its Sn atom and 2 F fewer is metastable by about 2.8 eV. HSE06-D3(BJ) is less sure here. Its own record lists a doubt.", "r²SCAN+rVV10": 1.17, "HSE06-D3(BJ)": 0.99, "rev-vdW-DF2": 1.3, "RPBE": 2.42}, {"member": "3", "note": "[Sn with 2 dmae] + Hdmae → [Sn with 3 dmae] + HF. With 2 dmae, 2 of the surface's own O have changed site. That state's energy includes this, on which the methods can differ much. With 2 dmae, the Sn atom has moved 3.8 Å from its site, and is already partly removed. With 3 dmae, 2 of the surface's own O have changed site. That state's energy includes this, on which the methods can differ much. With 3 dmae, the Sn atom has moved 4.3 Å from its site, and is already partly removed. dmae is 2-dimethylaminoethoxide. By a learned potential, the surface with 2 dmae on its Sn atom and 2 F fewer is metastable by about 2.8 eV. Its own record lists a doubt.", "r²SCAN+rVV10": -0.14, "HSE06-D3(BJ)": -0.12, "rev-vdW-DF2": -0.13, "RPBE": 1.0, "ωB97M-V": -0.25}], "agreement": {"margin": 0.03, "all methods but RPBE": {"on_each_member's_sign": {"agree": 3, "disagree": 0}, "on_each_pair's_order": {"agree": 3, "disagree": 0}}, "all methods": {"on_each_member's_sign": {"agree": 2, "disagree": 1}, "on_each_pair's_order": {"agree": 3, "disagree": 0}}, "HSE06-D3(BJ) against r²SCAN+rVV10": {"on_each_member's_sign": {"agree": 3, "disagree": 0}, "on_each_pair's_order": {"agree": 3, "disagree": 0}, "mean_difference": 0.0133, "mean_absolute_difference_as_percent_of_the_mean_size": 19.9, "mean_absolute_difference_in_changes_between_members_as_percent_of_their_mean_size": 20.3}, "rev-vdW-DF2 against r²SCAN+rVV10": {"on_each_member's_sign": {"agree": 3, "disagree": 0}, "on_each_pair's_order": {"agree": 3, "disagree": 0}, "mean_difference": -0.0667, "mean_absolute_difference_as_percent_of_the_mean_size": 23.9, "mean_absolute_difference_in_changes_between_members_as_percent_of_their_mean_size": 25.1}, "RPBE against r²SCAN+rVV10": {"on_each_member's_sign": {"agree": 2, "disagree": 1}, "on_each_pair's_order": {"agree": 3, "disagree": 0}, "mean_difference": 0.897, "mean_absolute_difference_as_percent_of_the_mean_size": 133.8, "mean_absolute_difference_in_changes_between_members_as_percent_of_their_mean_size": 50.8}}}, {"quantity": "the energy for the atom to leave with its ligands, in eV", "methods_and_checks": ["A model of a step in thermal atomic layer etching. Materials and reagents are varied systematically, so this pair needn't be a known or workable etch. Each value is the energy of its equation's right side less the left, so a large positive one is a very unfavourable step. What isn't in square brackets is a gas. Each gas is the one written molecule, though some would condense or form dimers, as those of Al and Ga do strongly. Plane-wave PAW DFT, with no zero-point terms. Learned potentials proposed the structures, r²SCAN+rVV10 converged them, and any other method is a single point on those. RPBE has no dispersion term, so can put a state that dispersion binds, as it does a large adsorbed molecule, far too high. This sort missed our check against the temperatures at which chlorosilanes and TiCl₄ begin to etch fluoride powders, which tests only an order. Over 17 cases, the energy of an atom's whole removal from one flat face in r²SCAN+rVV10 put 28 of 38 like pairs (74%) in the measured order, where the mark was 75% and chance gives 50%. Those cases rest on seven slabs, and no other ligand or sort of surface was tested. With two or more ligands on the atom, one search alone can miss a far lower form. "], "members": [{"member": "1", "note": "[Sn with 1 dmae] → [vacancy] + SnF₃(dmae). On the surface one dmae is more a radical than an anion. In the surface with 1 dmae on its Sn atom and 1 F fewer, the gap has all but closed in r²SCAN+rVV10, and the methods can differ much over that. By a learned potential, the surface with 1 dmae on its Sn atom and 1 F fewer is metastable by about 0.8 eV. HSE06-D3(BJ) is less sure here. Its own record lists a doubt.", "r²SCAN+rVV10": 5.77, "HSE06-D3(BJ)": 5.45, "rev-vdW-DF2": 4.96, "RPBE": 2.71}, {"member": "2", "note": "[Sn with 2 dmae] → [vacancy] + SnF₂(dmae)₂. With 2 dmae, 2 of the surface's own O have changed site. That state's energy includes this, on which the methods can differ much. With 2 dmae, the Sn atom has moved 3.8 Å from its site, and is already partly removed. By a learned potential, the surface with 2 dmae on its Sn atom and 2 F fewer is metastable by about 2.8 eV. Its own record lists a doubt.", "r²SCAN+rVV10": 4.14, "HSE06-D3(BJ)": 4.11, "rev-vdW-DF2": 3.29, "RPBE": 0.45, "ωB97M-V": 4.37}, {"member": "3", "note": "[Sn with 3 dmae] → [vacancy] + SnF(dmae)₃. With 3 dmae, 2 of the surface's own O have changed site. That state's energy includes this, on which the methods can differ much. With 3 dmae, the Sn atom has moved 4.3 Å from its site, and is already partly removed. By a learned potential, the surface with 3 dmae on its Sn atom and 3 F fewer is metastable by about 1.9 eV. Its own record lists a doubt.", "r²SCAN+rVV10": 4.82, "HSE06-D3(BJ)": 4.72, "rev-vdW-DF2": 3.91, "RPBE": 0.34, "ωB97M-V": 5.09}], "agreement": {"margin": 0.03, "all methods but RPBE": {"on_each_member's_sign": {"agree": 3, "disagree": 0}, "on_each_pair's_order": {"agree": 3, "disagree": 0}}, "all methods": {"on_each_member's_sign": {"agree": 3, "disagree": 0}, "on_each_pair's_order": {"agree": 2, "disagree": 1}}, "HSE06-D3(BJ) against r²SCAN+rVV10": {"on_each_member's_sign": {"agree": 3, "disagree": 0}, "on_each_pair's_order": {"agree": 3, "disagree": 0}, "mean_difference": -0.15, "mean_absolute_difference_as_percent_of_the_mean_size": 3.1, "mean_absolute_difference_in_changes_between_members_as_percent_of_their_mean_size": 17.8}, "rev-vdW-DF2 against r²SCAN+rVV10": {"on_each_member's_sign": {"agree": 3, "disagree": 0}, "on_each_pair's_order": {"agree": 3, "disagree": 0}, "mean_difference": -0.857, "mean_absolute_difference_as_percent_of_the_mean_size": 17.4, "mean_absolute_difference_in_changes_between_members_as_percent_of_their_mean_size": 6.1}, "ωB97M-V against r²SCAN+rVV10": {"on_each_member's_sign": {"agree": 2, "disagree": 0}, "on_each_pair's_order": {"agree": 1, "disagree": 0}, "mean_difference": 0.25, "mean_absolute_difference_as_percent_of_the_mean_size": 5.6, "mean_absolute_difference_in_changes_between_members_as_percent_of_their_mean_size": 5.9}, "RPBE against r²SCAN+rVV10": {"on_each_member's_sign": {"agree": 3, "disagree": 0}, "on_each_pair's_order": {"agree": 2, "disagree": 1}, "mean_difference": -3.74, "mean_absolute_difference_as_percent_of_the_mean_size": 76.2, "mean_absolute_difference_in_changes_between_members_as_percent_of_their_mean_size": 87.1}}}, {"quantity": "the energy of the whole removal from this site, in eV", "methods_and_checks": ["A model of a step in thermal atomic layer etching. Materials and reagents are varied systematically, so this pair needn't be a known or workable etch. Each value is the energy of its equation's right side less the left, so a large positive one is a very unfavourable step. What isn't in square brackets is a gas. Each gas is the one written molecule, though some would condense or form dimers, as those of Al and Ga do strongly. Plane-wave PAW DFT, with no zero-point terms. Learned potentials proposed the structures, r²SCAN+rVV10 converged them, and any other method is a single point on those. RPBE has no dispersion term, so can put a state that dispersion binds, as it does a large adsorbed molecule, far too high. This sort missed our check against the temperatures at which chlorosilanes and TiCl₄ begin to etch fluoride powders, which tests only an order. Over 17 cases, the energy of an atom's whole removal from one flat face in r²SCAN+rVV10 put 28 of 38 like pairs (74%) in the measured order, where the mark was 75% and chance gives 50%. Those cases rest on seven slabs, and no other ligand or sort of surface was tested. With two or more ligands on the atom, one search alone can miss a far lower form. "], "members": [{"member": "1", "note": "[surface] + Hdmae → [vacancy] + SnF₃(dmae) + HF. Its own record lists a doubt.", "r²SCAN+rVV10": 5.06, "HSE06-D3(BJ)": 4.94, "rev-vdW-DF2": 3.91, "RPBE": 2.31, "ωB97M-V": 5.14}, {"member": "2", "note": "[surface] + 2 Hdmae → [vacancy] + SnF₂(dmae)₂ + 2 HF. Its own record lists a doubt.", "r²SCAN+rVV10": 4.61, "HSE06-D3(BJ)": 4.59, "rev-vdW-DF2": 3.55, "RPBE": 2.47, "ωB97M-V": 4.69}, {"member": "3", "note": "[surface] + 3 Hdmae → [vacancy] + SnF(dmae)₃ + 3 HF. Its own record lists a doubt.", "r²SCAN+rVV10": 5.14, "HSE06-D3(BJ)": 5.08, "rev-vdW-DF2": 4.04, "RPBE": 3.36, "ωB97M-V": 5.16}], "agreement": {"margin": 0.03, "all methods but RPBE": {"on_each_member's_sign": {"agree": 3, "disagree": 0}, "on_each_pair's_order": {"agree": 2, "disagree": 0, "too_close_to_tell": 1}}, "all methods": {"on_each_member's_sign": {"agree": 3, "disagree": 0}, "on_each_pair's_order": {"agree": 1, "disagree": 1, "too_close_to_tell": 1}}, "HSE06-D3(BJ) against r²SCAN+rVV10": {"on_each_member's_sign": {"agree": 3, "disagree": 0}, "on_each_pair's_order": {"agree": 3, "disagree": 0}, "mean_difference": -0.0667, "mean_absolute_difference_as_percent_of_the_mean_size": 1.4, "mean_absolute_difference_in_changes_between_members_as_percent_of_their_mean_size": 18.9}, "rev-vdW-DF2 against r²SCAN+rVV10": {"on_each_member's_sign": {"agree": 3, "disagree": 0}, "on_each_pair's_order": {"agree": 3, "disagree": 0}, "mean_difference": -1.1, "mean_absolute_difference_as_percent_of_the_mean_size": 22.3, "mean_absolute_difference_in_changes_between_members_as_percent_of_their_mean_size": 17.0}, "ωB97M-V against r²SCAN+rVV10": {"on_each_member's_sign": {"agree": 3, "disagree": 0}, "on_each_pair's_order": {"agree": 2, "disagree": 0, "too_close_to_tell": 1}, "mean_difference": 0.06, "mean_absolute_difference_as_percent_of_the_mean_size": 1.2, "mean_absolute_difference_in_changes_between_members_as_percent_of_their_mean_size": 11.3}, "RPBE against r²SCAN+rVV10": {"on_each_member's_sign": {"agree": 3, "disagree": 0}, "on_each_pair's_order": {"agree": 2, "disagree": 1}, "mean_difference": -2.22, "mean_absolute_difference_as_percent_of_the_mean_size": 45.0, "mean_absolute_difference_in_changes_between_members_as_percent_of_their_mean_size": 183.0}}}]}